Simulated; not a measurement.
{"formula": "KMgCrBr6", "space_group": "P-31c", "property": "magnetic ground state among collinear orders", "method": {"name": "r²SCAN+U+rVV10 (U = 1 eV on Cr)", "program": "dft", "known_error": "On oxides and halides with a U in our tests, it told rightly whether a magnet has a net moment or is an antiferromagnet in 158 of 184, missed measured ordered moments by 0.3 μB on average, and gave an order to 10 of 11 that really have none. Its competing phases and elements may have used any of our builds. Put on one zero, their energies agreed within 0.13 meV per atom in nine of ten, but about one magnetic run in fifty ended in another state."}, "notes": ["The moments are spins alone, and a site's is that within a sphere whose radius is about 0.4 of its atom's shortest bond.", "In our tests on five chlorides and bromides, the gap in r²SCAN with a U was up to 1.5 eV too narrow."], "caution": "Some of these results are doubtful; see the notes after them.", "structure": {"cell": {"a": 6.697, "c": 14.14}, "sites": [["K", "2b", 0, 0, 0], ["Mg", "2c", "1/3", "2/3", 0.25], ["Cr", "2d", "2/3", "1/3", 0.25], ["Br", "12i", 0.0149, 0.3742, 0.6459]], "relaxed_in": "r²SCAN+U+rVV10 (U = 1 eV on Cr)", "starting_structure": "a calculated one from the Alexandria database"}, "values": {"magnetic_order": "ferromagnetic", "kind_of_order_is_decided_in_this_method": false, "net_moment_μB_per_formula_unit": 3.0, "magnetisation_T": 0.13, "site_moments_μB": {"Cr": 2.91}, "list_of_orders": [{"order": "parallel spins", "energy_meV_per_magnetic_atom": 0}, {"order": "spins opposed in none of the Cr–Cr pairs at 6.70 Å and half at 8.06 Å", "energy_meV_per_magnetic_atom": 0.1}, {"order": "spins opposed in none of the Cr–Cr pairs at 6.70 Å and all at 8.06 Å", "energy_meV_per_magnetic_atom": 0.2}, {"order": "spins opposed in 2/3 of the Cr–Cr pairs at 6.70 Å and 1/3 at 8.06 Å", "energy_meV_per_magnetic_atom": 1.0}]}, "ground_state": {"method": "r²SCAN+U+rVV10", "program": "dft", "energy_above_hull_meV_per_atom": 32}, "notes_on_the_results": {"notes": ["By their coarse meshes of k-points, the list's energies can be several meV off.", "The magnetic order is undecided, since the lowest states are too close to rank with confidence. One of them has opposed spins and no net moment, and the values are for another.", "This is the lowest state found from seven collinear starts. The list's distances and energies, per Cr, are from rougher runs with fewer k-points, on the structure relaxed from parallel spins. The list leaves out further states, from +1.0 up."]}}